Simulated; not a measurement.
{"formula": "BaTiO3", "space_group": "P4mm", "property": "point defect", "of": {"defect": "Mo on Ti's site"}, "method": {"name": "HSE06 supercell at one k-point, with the atoms relaxed from where r²SCAN left them after a search in PBEsol, and corrected for its size, with r²SCAN's changes of energy in a larger supercell of 130 atoms", "program": "VASP 6.6.1, with our DFT code for the band gap and the permittivities, and pydefect 0.10.1 for the correction", "known_error": "Twelve levels of V to Ni in five semiconductors, none an oxide or halide, lay 0.2 eV too near the valence band on average and up to 0.75; those tests had no larger supercell, no relaxation in the hybrid and no 4d or 5d guest. This method failed a later check on impurities of many sorts, though it would have passed without the cases in Ge. It missed 11 of 52 measured levels, and we allowed at most a fifth. With each missed one put at a band edge, it was off by 17% of the gap on average, and a guess of mid-gap by 24%. That leaves out 54 more, which it hadn't settled or hadn't been run for. Of the 33 in hosts other than Ge it missed 2, and was off by 9%, against that guess's 24%."}, "notes": ["Charges from +2 to −4 were calculated, in a supercell of 60 atoms whose images lie 9.8 Å apart. There, at one mean-value k-point, away from Γ, VASP relaxed 30 defect structures with PBEsol, and then, with r²SCAN, the best at each charge that the defect held. A relaxation stops, often at its first step in the second functional, once it is predicted to gain under 4 meV more in the first or 8 meV in the second, and that gain is counted. One that runs out of steps may have up to 50 meV left. The size correction (after Kumagai and Oba) uses a static permittivity taken as 21 to over 200 by axis. In our DFT code's perturbation theory with r²SCAN a polar vibration is imaginary, at 129i cm⁻¹, so the crystal has no static permittivity of its own, and that vibration is taken as real and very soft.", "Each charge's spin was chosen at a k-point that splits degenerate levels, and in PBEsol unless another came close there, so a higher one may be the true one. Only the nearest neighbours are listed, so longer bonds may be left out.", "In such a compound of Ti, HSE06's gap may be too wide as well as too narrow, and the levels' depths err with it.", "The remaining notes are on the crystal's structure and ground state.", "The gap in r²SCAN is typically 20 to 30% too narrow, by our tests."], "caution": "Some of these results are doubtful; see the notes after them.", "structure": {"cell": {"a": 3.972, "c": 4.113}, "sites": [["Ba", "1a", 0, 0, 0], ["Ti", "1b", 0.5, 0.5, 0.4819], ["O", "1b", 0.5, 0.5, 0.0391], ["O", "2c", 0.5, 0, 0.5222]], "relaxed_in": "r²SCAN", "starting_structure": "a measured one from the Crystallography Open Database"}, "values": {"host_band_gap_eV": 3.35, "stable_charges": null, "transition_levels": [{"charges": "+2/+1", "above_valence_band_eV": null, "below_conduction_band_eV": null}, {"charges": "+1/-1", "above_valence_band_eV": null, "below_conduction_band_eV": null}, {"charges": "-1/-3", "above_valence_band_eV": null, "below_conduction_band_eV": null}]}, "ground_state": {"method": "r²SCAN", "program": "our DFT code", "energy_above_hull_meV_per_atom": 0, "magnetic_order": "none"}, "notes_on_the_results": {"notes": ["By its imaginary polar vibration the perfect crystal would distort at 0 K, and these numbers are for the undistorted form.", "VASP then relaxed the perfect cell and nine of the defect's structures in HSE06, on the same lattice. The perfect cell's atoms moved by up to 0.02 Å, which gained 0.09 eV, and the defect's structures were given the same moves beforehand. The valence-band top is the perfect cell's highest level, moved by r²SCAN's step from its k-point to the true top. The gap of 3.35 eV is HSE06's by our DFT code on r²SCAN's structure, plus the 0.04 eV by which relaxing widened it at the cell's k-point.", "With r²SCAN, VASP also relaxed the states that are stable or nearly so in a larger supercell, of 130 atoms whose images lie 12.6 Å apart, and corrected them likewise. That changed their energies by +0.09 eV at +2, −0.02 eV at +1, −0.07 eV at 0 and −0.06 eV at −1. HSE06 wasn't run in that cell, and its energies at those charges are given the same changes. A still larger cell might move a level by up to as much again, either way.", "As the Fermi level rises through the gap, the defect's charge seems to go from +2 to +1, then −1, then −3. (+2/+1) isn't settled, and came out 2.35 eV above the valence-band top and 1.00 eV below the conduction-band bottom. (+1/−1) isn't settled, and came out 2.67 eV above the valence-band top and 0.68 eV below the conduction-band bottom. It takes more than one electron at once, but there the charge 0 lies 0.01 eV higher, so near that a negative U isn't shown. (−1/−3) isn't settled, and came out 3.00 eV above the valence-band top and 0.35 eV below the conduction-band bottom. It takes more than one electron at once (negative U), and there the charge −2 lies 0.27 eV higher.", "Counting from the valence-band top, the study from r²SCAN's energies, in HSE06's gap of 3.31 eV on r²SCAN's structure, has (+2/+1) at 2.47 eV; (+1/−1) at 2.73 eV. That study's energy at a charge of +1 isn't plain r²SCAN's, whose self-interaction tends to spread a carrier. The trapped electron's energy is taken from its orbital, as calculated in the same structure without that carrier.", "At a charge of +2, it has 5 O at 1.80 to 1.90 Å, where Ti had 5 O at 1.79 to 2.00 Å. At a charge of +1, with one unpaired electron and 77% of the atoms' spin on one Mo, it has 6 O at 1.86 to 2.19 Å, where Ti had 6 O at 1.79 to 2.32 Å. At a charge of −1, with three unpaired electrons and 84% of the atoms' spin on one Mo, it has 6 O at 2.08 to 2.16 Å, where Ti had 6 O at 1.79 to 2.32 Å. At a charge of −3, with one unpaired electron and 53% of the atoms' spin on one Mo, it has 6 O at 2.06 to 2.15 Å, where Ti had 6 O at 1.79 to 2.32 Å.", "The defect's own relaxation in HSE06 gained 0.05 eV at +2, 0.03 eV at +1, 0.03 eV at 0, 0.06 eV at −1, 0.54 eV at −2, 0.59 eV at −3 and 0.14 eV at −4. With self-interaction taken out, the study in r²SCAN traps an electron 0.85 eV from the conduction-band bottom, at a charge of +1. Methods can differ by half an eV or more on such a carrier, even on one structure.", "The following capture's numbers are only for information, and aren't settled, since its level isn't. At a charge of +1 the defect can capture a hole from the valence-band top, which frees 2.35 eV. The atoms then move, by 1.6 amu^½ Å in mass-weighted distance, and give 1.10 eV to phonons, so the emission peaks at 1.25 eV. Of that relaxation, 0.43 eV is the correction for the cell's size, mostly for the ions' polarisation beyond it. The motion and its forces are only those within the cell. By the forces that set off that motion, the phonons' mean energy is 77 meV, and so the Huang–Rhys factor is 14. That makes the band 0.69 eV wide at half its height in the cold, and 0.72 eV at 300 K. The two states' parabolas cross 0.36 eV up, which is the classical barrier to capture without light. Any error in HSE06's gap passes into these energies.", "Where Mo has a partly filled d or f shell, its levels are less sure, since its starting structures and spins come from semilocal functionals, and a hybrid too can misplace such a shell. At a charge of −3 the host's own atoms have taken moments in the hybrid, which the runs without spin lack. That can make it far too stable, so these levels and energies can't be trusted.", "Another form of this crystal is 2 meV per atom lower, so this one may be unstable to a distortion that this supercell can't hold.", "This defect has settled charges or levels only in r²SCAN, so no other functional confirms them."]}, "run_times": {"this_property": ["Our DFT code, r²SCAN single point (5 atoms, 128 k-points): 5 s on 4 vCPUs (AMD EPYC).", "Our DFT code, HSE06 single point (5 atoms, 128 k-points): 11 s on 16 vCPUs (AMD EPYC).", "Our DFT code, r²SCAN single point with band energies (5 atoms, 250 k-points, bands at 4 k-points): 5 s on 4 vCPUs (AMD EPYC).", "Our DFT code, r²SCAN DFPT Γ-point phonons, permittivity and Born charges with their ground state (5 atoms, 250 k-points, further k-points of its own for the field's response): 31 s on 4 vCPUs (Intel Xeon).", "pydefect, finite-size charge corrections, 52 runs: 2 to 6 s each on 4 vCPUs, summing to 2.5 min.", "Its runs, timed or not, include those on the perfect crystal, and the semilocal search for the defect's structures."]}}